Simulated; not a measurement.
{"formula": "CaLaRu6B4", "space_group": "Pmmm", "property": "Mössbauer parameters", "of": {"nucleus": "99Ru"}, "method": {"name": "r²SCAN", "program": "dft", "known_error": "In our tests its isomer shifts missed 11 measured ones by 0.06 mm/s on average, of a range of 1.9."}, "notes": ["The parameters are for atoms at rest. Velocities are for the γ ray of 89.4 keV. The coupling is eQVzz, for the excited level's tabulated quadrupole moment Q of +231 mb (Stone, IAEA, INDC(NDS)-0833, 2021). A site's number counts its element's sites in the structure's order.", "The hyperfine field rests on the calculated magnetic order, leaves out its orbital and dipolar parts, which can be as large, and isn't given as a value. In our tests on two oxides, with parallel spins, it was 0.9 and 2.9 times the measured one.", "The isomer shift is against Ru metal, from the density at the nucleus by a straight line that is fitted to the measured shifts of 11 sites. Four of those are complex ions, which we calculated in salts of our own choice. We haven't compared this nucleus's calculated couplings with measured ones.", "The gradients are those of the magnetic state, whose order, uneven filling of the orbitals or slight distortion can give a site a gradient or an asymmetry that the structure's symmetry forbids.", "Where the asymmetry is near 1, the signs and Vzz's axis say little."], "caution": "The crystal's structure or ground state is in some doubt; see the notes after the results.", "values": {"sites": {"Ru1": {"isomer_shift_mm_per_s": -0.18, "quadrupole_coupling_mm_per_s": 0.71, "Vzz_1e21_V_per_m2": 9.18, "asymmetry": 0.45, "Vzz_axis": "along b", "contact_hyperfine_field_T": null}, "Ru2": {"isomer_shift_mm_per_s": -0.17, "quadrupole_coupling_mm_per_s": 0.56, "Vzz_1e21_V_per_m2": 7.25, "asymmetry": 0.85, "Vzz_axis": "along b", "contact_hyperfine_field_T": null}, "Ru3": {"isomer_shift_mm_per_s": -0.19, "quadrupole_coupling_mm_per_s": 0.59, "Vzz_1e21_V_per_m2": 7.61, "asymmetry": 0.75, "Vzz_axis": "at 88° to its shortest bond (to B)", "contact_hyperfine_field_T": null}}, "mean_isomer_shift_mm_per_s": -0.18}, "structure": {"cell": {"a": 2.986, "b": 5.574, "c": 9.612}, "sites": [["Ca", "1a", 0, 0, 0], ["La", "1g", 0, 0.5, 0.5], ["Ru", "1d", 0.5, 0, 0.5], ["Ru", "1f", 0.5, 0.5, 0], ["Ru", "4v", 0.5, 0.244, 0.2447], ["B", "2q", 0, 0, 0.3334], ["B", "2r", 0, 0.5, 0.168]], "relaxed_in": "r²SCAN", "starting_structure": "a calculated one, made by putting other elements into a structure from the Materials Project or the Crystallography Open Database and relaxing it with the learned potential PET-OMat"}, "ground_state": {"method": "r²SCAN", "program": "dft", "energy_above_hull_meV_per_atom": 55, "magnetic_order": "antiferromagnetic", "kind_of_order_is_decided_in_this_method": false}, "notes_on_the_results": {"notes": ["At Ru1 the calculation gives a contact hyperfine field of zero.", "At Ru2 the calculation gives a contact hyperfine field of size 7.6 T.", "At Ru3 the calculation gives a contact hyperfine field of size 1.4 T.", "By Löwdin's projections, Ru1's d orbitals hold 7.23 electrons, and dxy + dx²−y² − (dxz + dyz)/2 − dz² is −0.37, with z along the axis of Vzz; Ru2's d orbitals hold 7.22 electrons, and dxy + dx²−y² − (dxz + dyz)/2 − dz² is −0.37, with z along the axis of Vzz; Ru3's d orbitals hold 7.24 electrons, and dxy + dx²−y² − (dxz + dyz)/2 − dz² is −0.39, with z along the axis of Vzz. These counts move charge from anions to cations, so they compare only between sites with like neighbours, and to about 0.03 electron. A positive imbalance makes Vzz more positive, but uneven p orbitals, which aren't counted, often outweigh it.", "The remaining notes are on the crystal's structure and ground state.", "The magnetic order is undecided, since the lowest states are too close to rank with confidence. DFT often gives a metal weak moments that the real one lacks, so this one's may not be real.", "The ground state leaves out spin–orbit coupling, which is strong on Ru, and can change or remove the moments, and with them the order and any gap."]}, "run_times": {"this_property": ["r²SCAN single point with electric field gradients, 2 runs (24 atoms, spin-polarised): 69 s (280 k-points) and 84 s (660 k-points) on 16 vCPUs (AMD EPYC).", "r²SCAN single point (24 atoms, 288 k-points, spin-polarised): 87 s on 16 vCPUs (AMD EPYC).", "Together these used 64 vCPU-minutes."]}}